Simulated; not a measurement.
{"formula": "CrNb3Se6", "space_group": "P6_322", "property": "magnetic moments under pressure", "method": {"name": "r²SCAN, from cells of slightly less and more volume with the shape and atoms relaxed, at 0 K", "program": "dft", "known_error": "In our tests of r²SCAN on three strongly magnetic metals, the net moment's fall with pressure was within 12% of the measured one in two of them, but three times too small in YFe₂, and in 29 crystals whose d ln m/d ln V was 1 or more, another meta-GGA found no magnetic order in half, and typically differed by a factor of two in the rest."}, "notes": ["The remaining notes are on the crystal's structure and ground state.", "Without a U, r²SCAN can turn an insulating sulfide or selenide with moments into a metal, as r²SCAN did GaV₄S₈ in our tests, though most such metals had no gap in HSE06 either.", "r²SCAN can give a metal moments that are too large, or that the real one lacks, and can choose the wrong order."], "values": {"log_moment_slope_with_log_volume": 1.25, "hydrostatic_bulk_modulus_GPa": 69.6}, "structure": {"cell": {"a": 6.041, "c": 12.855}, "sites": [["Cr", "2c", "1/3", "2/3", 0.25], ["Nb", "2a", 0, 0, 0], ["Nb", "4f", "1/3", "2/3", 0.5011], ["Se", "12i", 0.002, 0.3327, 0.8704]], "relaxed_in": "r²SCAN", "starting_structure": "a calculated one from the Materials Project"}, "ground_state": {"method": "r²SCAN", "program": "dft", "energy_above_hull_meV_per_atom": 0, "magnetic_order": "ferromagnetic"}, "notes_on_the_results": {"notes": ["With 2% less and more volume (steps of 0.02 in ln V), and the shape and atoms relaxed, in the same magnetic order, the pressure changes by +1.48 and −1.31 GPa, which is a bulk modulus of 69.6 GPa. Each 1% of volume changes a by 0.25% and c by 0.50%.", "The integral of the spin density's size, which is 0.43 μB per atom, changes by −2.38% when squeezed and by +2.61% when stretched, so d ln m/d ln V is 1.25. The net moment changes by −0.008 and +0.004 μB per formula unit."]}, "run_times": {"this_property": ["r²SCAN relaxation in a fixed cell, 6 runs (20 atoms, 240 k-points, spin-polarised): from 52 s (1 step) to 8.5 min (4 steps) on 16 vCPUs, summing to 26 min."]}}